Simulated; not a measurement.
{"formula": "Y3Ir7Ga2", "space_group": "R-3m", "property": "Mössbauer parameters", "of": {"nucleus": "193Ir"}, "method": {"name": "r²SCAN", "program": "dft", "known_error": "These runs use's own PAW data, which differ from the ground state's."}, "notes": ["Spin–orbit coupling is left out, which can move the gradients at and beside Ir. In our tests it moved some heavy elements' by next to nothing, and Bi's in Bi₂Se₃ by over half."], "values": {"sites": {"Ir1": {"isomer_shift_mm_per_s": 1.36, "quadrupole_splitting_mm_per_s": -2.9, "Vzz_1e21_V_per_m2": -18.8, "asymmetry": 0, "Vzz_axis": "along c"}, "Ir2": {"isomer_shift_mm_per_s": 0.56, "quadrupole_splitting_mm_per_s": -3.25, "Vzz_1e21_V_per_m2": -20.3, "asymmetry": 0.48, "Vzz_axis": "at right angles to c"}}, "mean_isomer_shift_mm_per_s": 0.68}, "structure": {"cell": {"a": 5.44, "c": 24.426}, "sites": [["Y", "3a", 0, 0, 0], ["Y", "6c", 0, 0, 0.1412], ["Ir", "3b", 0, 0, 0.5], ["Ir", "18h", 0.1633, 0.8367, 0.2513], ["Ga", "6c", 0, 0, 0.3358]], "relaxed_in": "r²SCAN", "starting_structure": "a guess, made by putting other elements into another crystal's structure, and relaxing or resizing it with learned potentials"}, "ground_state": {"method": "r²SCAN", "program": "dft", "energy_above_hull_meV_per_atom": 0, "magnetic_order": "none"}, "notes_on_the_results": {"notes": ["The parameters are for atoms at rest. Velocities are for the γ ray of 73 keV. The splitting has the sign of eQVzz, for the ground level's tabulated quadrupole moment Q of +751 mb (Stone, IAEA, INDC(NDS)-0833, 2021). A site's number counts its element's sites in the structure's order.", "By Löwdin's projections in the DFT code, Ir1's d orbitals hold 7.82 electrons, and dxy + dx²−y² − (dxz + dyz)/2 − dz² is +0.25, with z along the axis of Vzz; Ir2's d orbitals hold 8.02 electrons, and dxy + dx²−y² − (dxz + dyz)/2 − dz² is +0.22, with z along the axis of Vzz. These counts move charge from anions to cations, so they compare only between sites with like neighbours, and to about 0.03 electron. A positive imbalance makes Vzz more positive, but uneven p orbitals, which aren't counted, often outweigh it.", "The isomer shift is against Ir metal, from the density at the nucleus by a straight line that is fitted to the measured shifts of 7 sites. So few sites make the known error itself unsure, and five of them are complex ions, which we calculated in salts of our own choice."]}, "run_times": {"this_property": ["r²SCAN single point with electric field gradients (12 atoms, 1,323 k-points): 95 s on 4 vCPUs (Intel Xeon).", "r²SCAN single point with electric field gradients on a coarser k-mesh as a check (12 atoms, 500 k-points): 86 s on 4 vCPUs (Intel Xeon).", "r²SCAN single point (12 atoms, 500 k-points): 36 s on 4 vCPUs (AMD EPYC).", "Together these used 14 vCPU-minutes."]}}